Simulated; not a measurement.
{"material": "I4₁md TaP(001) on P4₁32 Mo₃Al₂C(100)", "family": "joints between two conductors", "design": {"substrate": "Mo3Al2C", "film": "TaP", "fit": 1}, "method": "One abrupt interface between two stoichiometric slabs in vacuum, at 0 K, with the film strained to the substrate. Indices are on the axes of each space group's standard setting. Each crystal was relaxed beforehand in r²SCAN+rVV10 in VASP. The learned potential PET-MAD ranked its faces and endings, and with D3 chose the arrangement, and but for magnetic metals and some other magnets set the film's thinning and inner displacements and each slab's far face, which DFT holds as they are. On earlier builds of our DFT code (PAW, 480 eV, dipole correction), r²SCAN+rVV10 first relaxed up to 6 Å on each side of the interface, and the same atoms of each slab alone, for up to three pairs of endings. The reported pair is the one that then had the highest work of separation less the cost of its two cuts, which is the potential's less what the bare slabs gain in DFT. The (001) of TaP is cut with its metal outermost. Wherever its bare slab's outer plane isn't yet wholly of P, the method starts that slab again with its outer bilayer slid and turned over, so that each Ta lies over an atom of P in the next bilayer, and each P over one of Ta. The film is then joined to the substrate again. PET-MAD, with D3, tries 48 placings of the two relaxed slabs as rigid bodies, and r²SCAN+rVV10 relaxes the best. That cell ends 0.18 J/m² above the first, so the first is reported. In the reported joined cell, TaP's outer plane is still wholly of Ta. The other bare slab is the search's own, and may not be its lowest.", "check_against_measurements": {"summary": "The works were compared with published values for 30 pairs. The 6 pairs of solid elements, whose values rest on estimated surface energies, were 0.27 J/m² off (root mean square), but the 24 of a metal on a carbide, nitride or boride, mostly measured as liquid drops and then raised by 28% (the median by which the solid metals' calculated surface energies exceed their liquids' measured surface tensions), were 1.3 J/m² too high on average, and their differences hardly beat predicting none (1.15 against 1.26 J/m²). The work functions of 41 faces, nearly all of elements, were 0.31 eV off, and 0.11 eV too low on average. Works between other compounds, and the distance, are unchecked. About a fifth of the library was added after this comparison: most of its magnets, ordered alloys and semimetals, every crystal of over 24 atoms, and those with Pr, Nd or a noble gas.", "properties": {"work of separation": {"bar": "missed, with an error in a change of 1.18 J/m², against a bar of 0.45 and 1.44 for predicting no change", "least_change_taken_as_resolved": "1.45 J/m²"}, "contact potential": {"bar": "missed, with an error in a change of 0.41 eV, against a bar of 0.30 and 0.82 for predicting no change", "least_change_taken_as_resolved": "0.45 eV"}}}, "warnings": ["Nothing tests how far the two crystals would react in time, or whether this interface could be grown. Other faces, endings or oxygen contents can give very different values."], "caution": "Some of these results are doubtful; see the notes after them.", "substrate": {"formula": "Mo3Al2C", "space_group": "P4_132", "lattice_lengths_A": [6.846, 6.846, 6.846], "face": "(100)", "cells_in_the_ending": 1, "outer_planes_before_relaxing": "MoAl, MoC at 0.5 Å, MoAl at 1.0 Å, MoAl at 1.8 Å", "on_the_relaxed_bare_face": "each element's outermost atom lies at a depth of 0.0 Å for Al, 0.1 Å for Mo and 0.5 Å for C", "bare_work_function_eV": 4.33}, "film": {"formula": "TaP", "space_group": "I4_1md", "lattice_lengths_A": [3.318, 3.318, 11.35], "face": "(001)", "cells_in_the_ending": 1, "outer_planes_before_relaxing": "Ta, P at 0.9 Å, Ta at 2.8 Å", "on_the_relaxed_bare_face": "each element's outermost atom lies at a depth of 0.0 Å for P and 0.8 Å for Ta", "note": "The lattice lengths are the unstrained crystal's, and the bare levels the strained film's.", "bare_work_function_eV": 4.46}, "fit": "4 cells of TaP(001) on 1 of Mo₃Al₂C(100), with [100] along [010], in 46.9 Å² and 82 atoms; the film is strained by +3.2% and +3.2% in the plane and −2.4% along its normal", "values": {"work_of_separation_J_per_m2": 3.11, "shortest_distance_across_A": 2.1, "contact_potential_eV": 0.13}, "standard_errors": {"work_of_separation_J_per_m2": 0.01, "shortest_distance_across_A": 0.01, "contact_potential_eV": 0.07}, "definitions": {"work_of_separation_J_per_m2": "The energy to part the interface into two relaxed slabs, with the film still strained.", "shortest_distance_across_A": "The shortest distance between an atom of the substrate and one of the film.", "contact_potential_eV": "The film's work function less the substrate's, on the bare faces that join.", "standard_errors": "Rough allowances for tied endings, a field in a slab, charge in r²SCAN's bands or a semimetal's gap on the k-mesh. They aren't statistical, and leave out the method's own error."}, "search": ["the learned potential PET-MAD, with D3's dispersion, relaxed 48 placings of 3 pairs of endings, and has a work of separation of 4.83 J/m² for this one, against its own bare slabs", "Mo₃Al₂C ends, before relaxing and in one cell of its face, in MoAl, MoC at 0.5 Å, MoAl at 1.0 Å, MoAl at 1.8 Å", "TaP ends, before relaxing and in one cell of its face, in Ta, P at 0.9 Å, Ta at 2.8 Å"], "other_endings": ["ranked 0.12 J/m² behind, before the first pair was started again, was the pair with Mo₃Al₂C ending in MoC, MoAl at 0.5 Å, MoAl at 1.3 Å, MoC at 1.7 Å", "ranked 0.30 J/m² behind, before the first pair was started again, was the pair with Mo₃Al₂C ending in MoAl, MoAl at 0.9 Å, MoC at 1.3 Å, MoAl at 1.8 Å", "only the first pair of endings was started again, so the others' values aren't given", "another pair of endings tied with the first, in that ranking or in the potential's alone"], "bonding": "shortest distance across 2.10 Å (Ta–C, the film's atom first); contacts within 1.17 times their covalent radii and 0.7 Å of both atoms' shortest: Ta–C 2.1 per nm² at 2.10 Å, Ta–Mo 10.7 per nm² at 2.58–3.31 Å, P–Mo 2.1 per nm² at 2.64 Å, Ta–Al 8.5 per nm² at 2.64–3.05 Å", "structure": {"cell_A": [[6.846, 0.0, 0.0], [0.0, 6.846, 0.0], [0.0, 0.0, 38.4]], "symbols": "Mo Al Mo C Al Mo Mo Al Mo C Al Mo Mo Al Mo C Al Mo Mo Al Mo C Al Mo Mo Al Mo C Al Mo Mo Al Mo C Al Mo Mo Al Mo C Al Mo P Ta P Ta P Ta P Ta P Ta P Ta P Ta P Ta P Ta P Ta P Ta P Ta P Ta P Ta P Ta P Ta P Ta P Ta P Ta P Ta", "substrate_atoms": 42, "positions_from_the_learned_potential_A": [[3.25, 2.55, 6.95], [5.69, 1.26, 6.91], [1.37, 0.5, 7.64], [4.32, 4.15, 7.25], [0.6, 3.22, 7.51], [5.71, 5.45, 7.87], [2.71, 4.86, 8.46], [3.89, 0.49, 8.57], [4.86, 3.08, 9.1], [0.84, 5.83, 8.8], [2.16, 2.25, 9.42], [6.52, 0.75, 9.58], [0.32, 4.38, 10.16], [4.65, 5.63, 10.3], [2.03, 6.55, 10.69], [6.09, 2.55, 10.67], [2.97, 3.92, 11.1], [4.3, 1.4, 11.27], [0.87, 2.06, 11.88], [6.39, 6.39, 12.0], [5.47, 3.76, 12.4], [2.57, 0.86, 12.4], [1.24, 4.68, 12.8], [3.76, 6.02, 12.93], [3.08, 2.58, 13.56], [5.63, 1.26, 13.72], [1.4, 0.32, 14.1], [4.27, 4.31, 14.07], [0.5, 2.94, 14.52], [5.99, 5.48, 14.63], [2.54, 4.8, 15.27], [3.92, 0.45, 15.4], [4.83, 3.1, 15.71], [0.82, 5.97, 15.78], [2.22, 2.19, 16.26], [6.6, 0.88, 16.4], [0.21, 4.23, 16.93], [4.75, 5.61, 17.22], [2.07, 6.59, 17.33], [5.86, 2.68, 17.5], [2.72, 4.05, 17.86], [4.36, 1.35, 17.93], [1.55, 0.78, 31.49], [6.68, 2.49, 30.64], [1.55, 2.5, 28.71], [6.68, 0.79, 27.79], [6.67, 2.5, 25.93], [1.54, 0.79, 25.03], [6.67, 0.79, 23.17], [1.5, 2.51, 22.32], [1.46, 0.75, 20.39], [3.28, 5.92, 19.71], [4.97, 0.78, 31.49], [3.26, 2.49, 30.64], [4.97, 2.5, 28.71], [3.26, 0.79, 27.79], [3.25, 2.5, 25.93], [4.96, 0.79, 25.03], [3.25, 0.79, 23.17], [5.0, 2.49, 22.28], [5.03, 0.81, 20.37], [6.68, 5.92, 19.34], [1.55, 4.21, 31.49], [6.68, 5.92, 30.64], [1.55, 5.93, 28.71], [6.68, 4.21, 27.79], [6.67, 5.93, 25.93], [1.54, 4.22, 25.03], [6.67, 4.23, 23.17], [1.51, 5.94, 22.3], [1.46, 4.26, 20.43], [3.18, 2.48, 19.9], [4.97, 4.21, 31.49], [3.26, 5.92, 30.64], [4.97, 5.93, 28.71], [3.26, 4.21, 27.79], [3.25, 5.93, 25.93], [4.96, 4.22, 25.03], [3.25, 4.22, 23.17], [4.99, 5.93, 22.26], [5.03, 4.21, 20.39], [6.7, 2.52, 19.43]], "relaxed_positions_A": [[3.25, 2.55, 6.95], [5.69, 1.26, 6.91], [1.37, 0.5, 7.64], [4.32, 4.15, 7.25], [0.6, 3.22, 7.51], [5.71, 5.45, 7.87], [2.71, 4.86, 8.46], [3.89, 0.49, 8.57], [4.86, 3.08, 9.1], [0.84, 5.83, 8.8], [2.16, 2.25, 9.42], [6.52, 0.75, 9.58], [0.32, 4.38, 10.16], [4.65, 5.63, 10.3], [2.03, 6.55, 10.69], [6.09, 2.55, 10.67], [2.97, 3.92, 11.1], [4.3, 1.4, 11.27], [0.87, 2.06, 11.88], [6.39, 6.39, 12.0], [5.47, 3.76, 12.4], [2.57, 0.86, 12.4], [1.25, 4.68, 12.8], [3.79, 6.03, 12.96], [3.11, 2.56, 13.6], [5.66, 1.25, 13.74], [1.43, 0.32, 14.14], [4.27, 4.34, 14.12], [0.54, 2.93, 14.53], [6.1, 5.45, 14.64], [2.47, 4.79, 15.26], [3.96, 0.46, 15.42], [4.91, 3.15, 15.73], [0.81, 5.98, 15.9], [2.24, 2.17, 16.29], [6.66, 0.95, 16.42], [0.33, 4.12, 17.01], [4.93, 5.7, 17.25], [2.15, 6.59, 17.35], [5.93, 2.63, 17.58], [3.06, 4.03, 17.73], [4.37, 1.37, 17.95], [1.41, 0.79, 31.6], [6.55, 2.5, 30.76], [1.41, 2.51, 28.83], [6.55, 0.8, 27.91], [6.54, 2.51, 26.05], [1.4, 0.8, 25.15], [6.53, 0.8, 23.29], [1.39, 2.53, 22.4], [1.35, 0.76, 20.48], [3.16, 5.93, 19.72], [4.83, 0.79, 31.6], [3.13, 2.5, 30.76], [4.83, 2.51, 28.83], [3.12, 0.8, 27.91], [3.12, 2.51, 26.05], [4.83, 0.8, 25.15], [3.12, 0.8, 23.28], [4.84, 2.52, 22.38], [4.88, 0.83, 20.48], [6.54, 5.96, 19.49], [1.41, 4.22, 31.6], [6.55, 5.93, 30.76], [1.41, 5.93, 28.83], [6.55, 4.22, 27.91], [6.54, 5.94, 26.05], [1.4, 4.22, 25.15], [6.53, 4.23, 23.29], [1.38, 5.93, 22.39], [1.34, 4.26, 20.5], [3.02, 2.47, 19.85], [4.83, 4.22, 31.6], [3.13, 5.93, 30.76], [4.83, 5.93, 28.83], [3.12, 4.22, 27.91], [3.12, 5.94, 26.05], [4.83, 4.22, 25.15], [3.12, 4.23, 23.28], [4.84, 5.94, 22.36], [4.88, 4.21, 20.48], [6.57, 2.52, 19.57]], "largest_force_eV_per_A": 0.071}, "notes_on_the_results": {"warnings": ["TaP has few states at its Fermi level, which its faces, strain or doping can therefore move, and it's calculated without spin–orbit coupling.", "Alone, the slab of TaP has rearranged, moving an atom of Ta by 2.0 Å. Its bare levels are that slab's, and the work is measured against it.", "The new slab is one more start, and not a search of the face's reconstructions, and the second joined cell is one more placing. A lower joined cell would have a higher work, and could have another line-up and dipole. The comparison with measurements had each search's own bare slabs and joined cell, so it doesn't test a work that is found this way.", "The pairs of endings were ranked before this one was started again, and another could come first if it were too. The standard errors don't allow for that."]}, "run_times": ["structure search with the learned potential PET-MAD and D3 (82 atoms): 215 s on 16 vCPUs (AMD EPYC).", "r²SCAN+rVV10 relaxation of a slab in our DFT code, 7 runs (40 to 82 atoms): 42 to 121 s each on 16 vCPUs (Intel Xeon).", "r²SCAN+rVV10 single point of a slab in our DFT code, 3 runs (82 atoms): 179 to 250 s each on 60 vCPUs (AMD EPYC, Intel Xeon).", "r²SCAN+rVV10 single point of a slab in our DFT code, 4 runs (40 to 42 atoms): 90 to 136 s each on 16 vCPUs (Intel Xeon).", "r²SCAN+rVV10 single point of a slab in our DFT code, 2 runs (82 atoms): 165 to 185 s each on 32 vCPUs (AMD EPYC).", "r²SCAN+rVV10 single point of a slab in our DFT code, 3 runs (40 to 42 atoms): 72 to 214 s each on 16 vCPUs (AMD EPYC, Intel Xeon).", "r²SCAN+rVV10 relaxation of a slab in our DFT code, 2 runs (40 to 82 atoms): 66 to 666 s each on 8 vCPUs (AMD EPYC, Intel Xeon).", "search of a film's placings with the learned potential PET-MAD and D3 (82 atoms): 44 s on 16 vCPUs (Intel Xeon)."]}